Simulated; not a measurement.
{"material": "Cu(001) on HfO₂(100) (polar orthorhombic hafnia structure)", "family": "metal films on oxides and halides", "design": {"metal": "Cu(001)", "substrate": "o-HfO2(100)"}, "interface": "Cu(001) on HfO₂(100) (polar orthorhombic hafnia structure)", "metal_structure": "fcc", "model": "A clean film on a clean face, at 0 K. It is strained to a common cell with at least six of its atoms to a layer, and never to a smaller one or a multiple of that, even where the two lattices match, so it usually meets the face at many different sites. The work of adhesion is the work to part them, or twice the metal's surface energy if that is less. The contact angle follows from it by the Young–Dupré equation.", "method": "r²SCAN+rVV10 with PAW at 450 eV, in the DFT code. The learned potential PET-MAD searched for the face's reconstruction and the film's placing, and DFT relaxed the lowest that it found, with the ceramic's lower half held and the film's outer layers rigid. There is no dipole correction. Each material's crystal and surface energy, and an insulator's band edges, were calculated once beforehand, and aren't among this design's timed runs.", "check_against_measurements": {"summary": "The work of adhesion was compared with published wetting, mostly read at second hand (Harding 1970, Ogino 1973, Li 1992, Gladkikh 2015, and others). Nearly all is of liquid drops, whose works were divided by 0.78, the median ratio of the liquids' measured tensions to the calculated surface energies. On 46 pairs, changes were 0.73 J/m² off, against 0.84 for predicting none, but changes of substrate alone were no better than predicting none, and Fe, Co and Ni on silica came out about 1 J/m² too low. So the least change is supported only for a change of metal. A single contact angle, fitted to all pairs, does better, at 0.60. Pairs that reacted in the laboratory were left out, though some are allowed here, such as Ti on MgO. The angle was not scored, and the height and the barrier are unchecked. Three pairs that were found later, on Y₂O₃ and BaTiO₃, were missed by 0.4 to 0.6 J/m², and leave those figures nearly as they are. Only 16 of the listed crystals were compared, so the rest are unchecked, as are films of Sb, Bi and compounds.", "properties": {"work of adhesion": {"bar": "missed, with an error in a change of 0.73 J/m² where at most 0.45 was allowed, and 73% of signs right where 80% were needed", "least_change_taken_as_resolved": "0.8 J/m²"}}, "failed": {"a work of adhesion's change between two substrates": "an error in a change of 0.68 J/m², against a bar of 0.45 and 0.60 for predicting no change"}}, "work_of_adhesion_J_per_m2": 1.13, "work_to_part_J_per_m2": 1.13, "work_to_part_before_sides_relax_J_per_m2": 1.28, "work_to_part_by_PET_MAD_J_per_m2": 0.91, "contact_angle_degrees": 116, "metal_surface_energy_J_per_m2": 2.02, "ceramic_surface_energy_mean_of_both_faces_J_per_m2": 1.98, "first_layer_above_highest_ceramic_atom_angstrom": 1.75, "first_layer_to_nearest_ceramic_atom": {"Cu–O": {"least_angstrom": 1.94, "mean_angstrom": 2.39}, "Cu–Hf": {"least_angstrom": 2.88, "mean_angstrom": 3.15}}, "in_the_top_angstrom_of_a_cell_of_the_bare_face": "2 O and 1 Hf", "area_angstrom2": 101.3, "film_principal_strains": [0.0634, -0.0613], "angle_as_laid_between_film_shortest_in_plane_bond_and_face_shortest_repeat_degrees": 0.0, "k_mesh": [5, 2, 1], "electron_barrier_with_HSE06_edges_eV": 1.81, "ceramic_HSE06_gap_on_its_mesh_eV": 6.14, "barrier_range_over_the_middle_atoms_eV": 0.25, "barrier_definition": "The bulk's HSE06 conduction edge, lined up on the electrostatic potential at the slab's middle atoms, less the slab's r²SCAN+rVV10 Fermi level. The range is the span of those atoms' line-ups. That span is between single sites of a thin, relaxed slab, and isn't the mean's error. In 173 test designs the innermost atoms alone moved the mean by at most about 0.25 eV.", "bulk_HSE06_and_r2SCAN_edges_seconds_on_16_CPUs": 103, "crystals": ["HfO₂ is indexed in Pca21, with a = 5.230 Å, b = 5.018 Å, c = 5.045 Å, as DFT relaxed it. It started from the Materials Project's entry mp-685097, which PET-MAD relaxed first."], "structure_relaxed_by_PET_MAD": {"cell_angstrom": [[5.018, 0.0, 0.0], [0.0, 20.179, 0.0], [0.0, 0.0, 28.265]], "elements": ["O", "O", "O", "O", "O", "O", "O", "O", "Hf", "Hf", "Hf", "Hf", "Hf", "Hf", "Hf", "Hf", "O", "O", "O", "O", "O", "O", "O", "O", "O", "O", "O", "O", "O", "O", "O", "O", "Hf", "Hf", "Hf", "Hf", "Hf", "Hf", "Hf", "Hf", "O", "O", "O", "O", "O", "O", "O", "O", "O", "O", "O", "O", "O", "O", "O", "O", "Hf", "Hf", "Hf", "Hf", "Hf", "Hf", "Hf", "Hf", "O", "O", "O", "O", "O", "O", "O", "O", "O", "O", "O", "O", "O", "O", "O", "O", "Hf", "Hf", "Hf", "Hf", "Hf", "Hf", "Hf", "Hf", "O", "O", "O", "O", "O", "O", "O", "O", "Cu", "Cu", "Cu", "Cu", "Cu", "Cu", "Cu", "Cu", "Cu", "Cu", "Cu", "Cu", "Cu", "Cu", "Cu", "Cu", "Cu", "Cu", "Cu", "Cu", "Cu", "Cu", "Cu", "Cu", "Cu", "Cu", "Cu", "Cu", "Cu", "Cu", "Cu", "Cu", "Cu", "Cu", "Cu", "Cu", "Cu", "Cu", "Cu", "Cu", "Cu", "Cu", "Cu", "Cu", "Cu", "Cu", "Cu", "Cu", "Cu", "Cu", "Cu", "Cu", "Cu", "Cu", "Cu", "Cu", "Cu", "Cu", "Cu", "Cu", "Cu", "Cu", "Cu", "Cu"], "positions_angstrom": [[0.029, 1.264, 5.5], [0.029, 6.309, 5.5], [0.029, 11.354, 5.5], [0.029, 16.399, 5.5], [2.472, 3.974, 5.725], [2.472, 9.019, 5.725], [2.472, 14.064, 5.725], [2.472, 19.108, 5.725], [1.206, 2.541, 6.446], [1.206, 7.586, 6.446], [1.206, 12.631, 6.446], [1.206, 17.676, 6.446], [3.811, 5.145, 6.627], [3.811, 10.19, 6.627], [3.811, 15.234, 6.627], [3.811, 0.1, 6.627], [2.745, 1.667, 7.285], [2.745, 6.712, 7.285], [2.745, 11.757, 7.285], [2.745, 16.802, 7.285], [0.121, 3.818, 7.59], [0.121, 8.863, 7.59], [0.121, 13.908, 7.59], [0.121, 18.953, 7.59], [0.131, 1.307, 8.073], [0.131, 6.352, 8.073], [0.131, 11.396, 8.073], [0.131, 16.441, 8.073], [2.789, 4.288, 8.456], [2.789, 9.333, 8.456], [2.789, 14.378, 8.456], [2.789, 19.423, 8.456], [3.814, 2.564, 9.026], [3.814, 7.609, 9.026], [3.814, 12.653, 9.026], [3.814, 17.698, 9.026], [1.154, 5.08, 9.335], [1.154, 10.125, 9.335], [1.154, 15.17, 9.335], [1.154, 0.035, 9.335], [2.147, 1.83, 9.875], [2.147, 6.874, 9.875], [2.147, 11.919, 9.875], [2.147, 16.964, 9.875], [4.814, 3.781, 10.414], [4.814, 8.826, 10.414], [4.814, 13.871, 10.414], [4.814, 18.916, 10.414], [4.814, 1.258, 10.576], [4.814, 6.303, 10.576], [4.814, 11.348, 10.576], [4.814, 16.393, 10.576], [2.163, 4.317, 11.126], [2.169, 9.356, 11.118], [2.166, 14.4, 11.116], [2.161, 19.448, 11.121], [1.153, 2.555, 11.617], [1.17, 7.589, 11.612], [1.162, 12.634, 11.609], [1.149, 17.686, 11.612], [3.836, 5.061, 11.946], [3.842, 10.102, 11.934], [3.831, 15.153, 11.931], [3.824, 0.024, 11.939], [2.759, 1.74, 12.56], [2.798, 6.79, 12.549], [2.787, 11.828, 12.542], [2.762, 16.87, 12.547], [0.096, 3.765, 12.968], [0.131, 8.824, 12.939], [0.124, 13.878, 12.93], [0.099, 18.916, 12.944], [0.083, 1.233, 13.419], [0.143, 6.274, 13.414], [0.137, 11.326, 13.386], [0.101, 16.374, 13.393], [2.729, 4.21, 13.75], [2.774, 9.26, 13.744], [2.767, 14.313, 13.746], [2.736, 19.358, 13.756], [3.746, 2.562, 14.296], [3.806, 7.612, 14.276], [3.79, 12.653, 14.26], [3.749, 17.695, 14.273], [1.179, 5.022, 14.631], [1.198, 10.07, 14.58], [1.169, 15.104, 14.564], [1.141, -0.037, 14.591], [2.347, 1.494, 15.282], [2.477, 6.503, 15.286], [2.453, 11.558, 15.261], [2.378, 16.617, 15.263], [-0.035, 3.659, 15.55], [0.084, 8.651, 15.469], [0.091, 13.656, 15.439], [0.022, 18.721, 15.48], [1.247, 3.866, 17.328], [3.74, 3.812, 17.278], [3.264, 6.324, 17.206], [3.091, 8.882, 17.414], [2.674, 11.362, 17.251], [2.511, 13.914, 17.445], [2.177, 16.396, 17.255], [1.899, 18.958, 17.426], [1.657, 21.46, 17.224], [0.762, 6.341, 17.373], [0.612, 8.94, 17.351], [0.174, 11.395, 17.403], [5.022, 13.95, 17.368], [4.699, 16.416, 17.417], [4.387, 18.944, 17.343], [4.181, 21.446, 17.361], [0.162, 2.557, 19.142], [2.663, 2.572, 19.105], [2.315, 5.083, 19.121], [1.958, 7.608, 19.142], [1.69, 10.143, 19.152], [1.355, 12.647, 19.164], [1.103, 15.194, 19.152], [0.764, 17.691, 19.172], [0.506, 20.246, 19.121], [4.794, 5.072, 19.146], [4.454, 7.572, 19.108], [4.19, 10.128, 19.177], [3.855, 12.631, 19.134], [3.601, 15.173, 19.176], [3.263, 17.682, 19.133], [3.008, 20.222, 19.146], [1.224, 3.823, 20.984], [3.733, 3.823, 20.984], [3.419, 6.345, 20.984], [3.106, 8.868, 20.984], [2.792, 11.39, 20.984], [2.478, 13.913, 20.984], [2.165, 16.435, 20.984], [1.851, 18.958, 20.984], [1.538, 21.48, 20.984], [0.91, 6.345, 20.984], [0.597, 8.868, 20.984], [0.283, 11.39, 20.984], [4.988, 13.913, 20.984], [4.674, 16.435, 20.984], [4.36, 18.958, 20.984], [4.047, 21.48, 20.984], [0.126, 2.562, 22.765], [2.635, 2.562, 22.765], [2.322, 5.084, 22.765], [2.008, 7.606, 22.765], [1.694, 10.129, 22.765], [1.381, 12.651, 22.765], [1.067, 15.174, 22.765], [0.754, 17.696, 22.765], [0.44, 20.219, 22.765], [4.831, 5.084, 22.765], [4.517, 7.606, 22.765], [4.203, 10.129, 22.765], [3.89, 12.651, 22.765], [3.576, 15.174, 22.765], [3.262, 17.696, 22.765], [2.949, 20.219, 22.765]]}, "structure_relaxed_by_DFT": {"cell_angstrom": [[5.018, 0.0, 0.0], [0.0, 20.179, 0.0], [0.0, 0.0, 28.265]], "elements": ["O", "O", "O", "O", "O", "O", "O", "O", "Hf", "Hf", "Hf", "Hf", "Hf", "Hf", "Hf", "Hf", "O", "O", "O", "O", "O", "O", "O", "O", "O", "O", "O", "O", "O", "O", "O", "O", "Hf", "Hf", "Hf", "Hf", "Hf", "Hf", "Hf", "Hf", "O", "O", "O", "O", "O", "O", "O", "O", "O", "O", "O", "O", "O", "O", "O", "O", "Hf", "Hf", "Hf", "Hf", "Hf", "Hf", "Hf", "Hf", "O", "O", "O", "O", "O", "O", "O", "O", "O", "O", "O", "O", "O", "O", "O", "O", "Hf", "Hf", "Hf", "Hf", "Hf", "Hf", "Hf", "Hf", "O", "O", "O", "O", "O", "O", "O", "O", "Cu", "Cu", "Cu", "Cu", "Cu", "Cu", "Cu", "Cu", "Cu", "Cu", "Cu", "Cu", "Cu", "Cu", "Cu", "Cu", "Cu", "Cu", "Cu", "Cu", "Cu", "Cu", "Cu", "Cu", "Cu", "Cu", "Cu", "Cu", "Cu", "Cu", "Cu", "Cu", "Cu", "Cu", "Cu", "Cu", "Cu", "Cu", "Cu", "Cu", "Cu", "Cu", "Cu", "Cu", "Cu", "Cu", "Cu", "Cu", "Cu", "Cu", "Cu", "Cu", "Cu", "Cu", "Cu", "Cu", "Cu", "Cu", "Cu", "Cu", "Cu", "Cu", "Cu", "Cu"], "positions_angstrom": [[0.029, 1.264, 5.5], [0.029, 6.309, 5.5], [0.029, 11.354, 5.5], [0.029, 16.399, 5.5], [2.472, 3.974, 5.725], [2.472, 9.019, 5.725], [2.472, 14.064, 5.725], [2.472, 19.108, 5.725], [1.206, 2.541, 6.446], [1.206, 7.586, 6.446], [1.206, 12.631, 6.446], [1.206, 17.676, 6.446], [3.811, 5.145, 6.627], [3.811, 10.19, 6.627], [3.811, 15.234, 6.627], [3.811, 0.1, 6.627], [2.745, 1.667, 7.285], [2.745, 6.712, 7.285], [2.745, 11.757, 7.285], [2.745, 16.802, 7.285], [0.121, 3.818, 7.59], [0.121, 8.863, 7.59], [0.121, 13.908, 7.59], [0.121, 18.953, 7.59], [0.131, 1.307, 8.073], [0.131, 6.352, 8.073], [0.131, 11.396, 8.073], [0.131, 16.441, 8.073], [2.789, 4.288, 8.456], [2.789, 9.333, 8.456], [2.789, 14.378, 8.456], [2.789, 19.423, 8.456], [3.814, 2.564, 9.026], [3.814, 7.609, 9.026], [3.814, 12.653, 9.026], [3.814, 17.698, 9.026], [1.154, 5.08, 9.335], [1.154, 10.125, 9.335], [1.154, 15.17, 9.335], [1.154, 0.035, 9.335], [2.147, 1.83, 9.875], [2.147, 6.874, 9.875], [2.147, 11.919, 9.875], [2.147, 16.964, 9.875], [4.814, 3.781, 10.414], [4.814, 8.826, 10.414], [4.814, 13.871, 10.414], [4.814, 18.916, 10.414], [4.814, 1.258, 10.576], [4.814, 6.303, 10.576], [4.814, 11.348, 10.576], [4.814, 16.393, 10.576], [2.155, 4.333, 11.106], [2.16, 9.374, 11.099], [2.158, 14.421, 11.099], [2.155, 19.467, 11.103], [1.144, 2.551, 11.654], [1.157, 7.585, 11.647], [1.15, 12.634, 11.642], [1.144, 17.684, 11.646], [3.823, 5.066, 11.972], [3.826, 10.11, 11.958], [3.818, 15.167, 11.959], [3.815, 0.033, 11.967], [2.796, 1.786, 12.519], [2.823, 6.832, 12.51], [2.815, 11.874, 12.501], [2.805, 16.927, 12.506], [0.12, 3.793, 12.948], [0.14, 8.848, 12.915], [0.133, 13.902, 12.907], [0.126, 18.941, 12.924], [0.11, 1.255, 13.389], [0.161, 6.297, 13.377], [0.153, 11.344, 13.358], [0.127, 16.39, 13.376], [2.758, 4.246, 13.742], [2.785, 9.292, 13.743], [2.78, 14.351, 13.746], [2.77, 19.398, 13.747], [3.778, 2.587, 14.316], [3.828, 7.631, 14.285], [3.809, 12.675, 14.264], [3.786, 17.722, 14.29], [1.194, 5.053, 14.645], [1.204, 10.101, 14.608], [1.179, 15.132, 14.608], [1.167, -0.004, 14.61], [2.336, 1.558, 15.221], [2.465, 6.554, 15.237], [2.443, 11.611, 15.209], [2.376, 16.674, 15.2], [-0.01, 3.677, 15.522], [0.106, 8.648, 15.432], [0.133, 13.626, 15.402], [0.064, 18.727, 15.454], [1.27, 3.878, 17.27], [3.746, 3.841, 17.236], [3.304, 6.339, 17.145], [3.106, 8.905, 17.366], [2.737, 11.38, 17.185], [2.489, 13.945, 17.384], [2.18, 16.421, 17.186], [1.86, 18.985, 17.342], [1.622, 21.477, 17.176], [0.79, 6.352, 17.291], [0.637, 8.953, 17.298], [0.232, 11.405, 17.329], [5.002, 13.983, 17.304], [4.708, 16.437, 17.328], [4.332, 18.985, 17.272], [4.156, 21.472, 17.305], [0.162, 2.584, 19.065], [2.665, 2.579, 19.029], [2.326, 5.097, 19.044], [1.976, 7.611, 19.065], [1.708, 10.162, 19.07], [1.365, 12.664, 19.093], [1.099, 15.216, 19.069], [0.752, 17.716, 19.092], [0.485, 20.26, 19.047], [4.81, 5.102, 19.072], [4.476, 7.595, 19.027], [4.207, 10.154, 19.101], [3.867, 12.652, 19.043], [3.602, 15.197, 19.096], [3.255, 17.698, 19.043], [2.988, 20.231, 19.069], [1.23, 3.838, 20.883], [3.739, 3.838, 20.883], [3.426, 6.36, 20.883], [3.112, 8.882, 20.883], [2.798, 11.405, 20.883], [2.485, 13.927, 20.883], [2.171, 16.45, 20.883], [1.858, 18.972, 20.883], [1.544, 21.495, 20.883], [0.917, 6.36, 20.883], [0.603, 8.882, 20.883], [0.289, 11.405, 20.883], [4.994, 13.927, 20.883], [4.68, 16.45, 20.883], [4.366, 18.972, 20.883], [4.053, 21.495, 20.883], [0.132, 2.576, 22.664], [2.642, 2.576, 22.664], [2.328, 5.099, 22.664], [2.014, 7.621, 22.664], [1.701, 10.144, 22.664], [1.387, 12.666, 22.664], [1.073, 15.189, 22.664], [0.76, 17.711, 22.664], [0.446, 20.233, 22.664], [4.837, 5.099, 22.664], [4.523, 7.621, 22.664], [4.21, 10.144, 22.664], [3.896, 12.666, 22.664], [3.582, 15.189, 22.664], [3.269, 17.711, 22.664], [2.955, 20.233, 22.664]]}, "run_times": ["search of a film's placings with PET-MAD (160 atoms): 104 s on 16 vCPUs (AMD EPYC).", "r²SCAN+rVV10 relaxation of a slab, 5 runs (64 to 160 atoms): 85 to 942 s each on 16 vCPUs (AMD EPYC, Intel Xeon).", "r²SCAN+rVV10 levels of a slab (160 atoms): 250 s on 16 vCPUs (AMD EPYC)."]}